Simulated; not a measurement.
{"formula": "Bi4Ge3O12", "space_group": "I-43d", "property": "the elastic constants, and the bulk, shear and Young's moduli", "method": {"name": "small strains, starting from the crystal as relaxed in vdW-DF-cx", "program": "VASP 6.6.1", "run_in": "vdW-DF-cx", "as_run": ["VASP strained the relaxed crystal, in vdW-DF-cx."], "in_general": "The cell is strained slightly along each independent direction, its atoms are relaxed, and the elastic constants are read from the stresses, in the ground state's own method and magnetic order. The moduli are Hill's means for a dense polycrystal at 0 K. They say how a perfect crystal gives at first, and nothing of when it yields or breaks. Our DFT code, VASP or ABINIT gives the forces and stresses, and our own scripts fit the constants to them. Outside our DFT code they also relax the atoms, and they correct VASP's stress for its cutoff."}, "notes": ["VASP strained the relaxed crystal, in vdW-DF-cx."], "structure": {"cell": {"a": 10.488}, "sites": [["Bi", "16c", 0.0838, 0.0838, 0.0838], ["Ge", "12a", 0.375, 0, 0.25], ["O", "48e", 0.0401, 0.1254, 0.6761]], "relaxed_in": "vdW-DF-cx", "starting_structure": "a measured one from the Crystallography Open Database"}, "values": {"bulk_modulus_in_GPa": 58, "shear_modulus_in_GPa": 44, "Young's_modulus_in_GPa": 105}, "notes_on_the_results": {"notes": ["Elastic constants in GPa (atoms relaxed under strains of about 1%): C₁₁ = 120, C₁₂ = 26.8, C₄₄ = 41.9.", "A polycrystal, by Hill's mean: bulk modulus 57.9 GPa, shear modulus 43.8 GPa, Young's modulus 105 GPa, Poisson's ratio 0.20."]}, "run_times": {"this_calculation": ["The learned potential PET-OMat, finite-difference Hessian to precondition DFT's relaxation, 3 runs (38 atoms): 11 to 14 s each on 4 vCPUs (AMD EPYC), summing to 39 s.", "VASP, vdW-DF-cx relaxation in a fixed cell for the elastic constants, 3 runs (38 atoms, 32 k-points): from 11 min (2 steps) to 23 min (3 steps) on 32 vCPUs (AMD EPYC), summing to 56 min.", "Together these used 30 vCPU-hours."]}}